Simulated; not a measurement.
{"formula": "Pd2AgAs", "space_group": "Cmcm", "property": "relaxed structure and formation energy", "method": {"name": "r²SCAN", "program": "dft", "known_error": "On compounds other than oxides and halides in our tests, it missed measured formation enthalpies by 0.06 eV per atom and volumes by 1.6% on average. Its competing phases and elements may have used any of our builds. Put on one zero, their energies agreed within 0.13 meV per atom in nine of ten, but about one magnetic run in fifty ended in another state."}, "notes": ["A learned potential took the relaxation's first steps, and DFT finished it. No distortion of lower symmetry was looked for, except any that an order of spins or orbitals brings, so the crystal may be unstable against one.", "The hull is built from a list of measured and predicted phases of these elements, in the same method. Most of those were relaxed by a learned potential and then loosely by DFT, which in a few left the potential's cell as it was.", "In our tests the cohesive energies of 22 transition metals missed by 0.4 eV per atom on average, and a compound carries its elements' errors in proportion.", "The states at the Fermi level are averaged over about 0.1 eV.", "The formation energy is relative to fcc Pd (ferromagnetic in r²SCAN, unlike the real metal; the moments lower that metal by about 10 meV per Pd atom), fcc Ag and black As (not its usual form).", "Our list of phases has no other structure of this formula, so none was compared."], "values": {"formation_energy_eV_per_atom": -0.245, "energy_above_hull_meV_per_atom": 35, "cohesive_energy_eV_per_atom": 3.73, "band_gap_eV": 0.0, "states_at_fermi_level_per_eV_per_atom": 0.33, "unenhanced_sommerfeld_coefficient_mJ_per_K2_per_mol_of_atoms": 0.78, "density_g_per_cm3": 10.07, "volume_Å3_per_atom": 16.31, "magnetic_order": "none", "dimensions_of_bonding": 3, "is_polar": false, "nearest_neighbours_Å": {"Pd–As": 2.47, "Ag–As": 2.88}, "neighbours": {"Pd": "3 As (1 at 2.47 and 2 at 2.53 Å), 4 Ag (2 at 2.91 and 2 at 2.93 Å) and 4 Pd (1 at 2.91, 1 at 2.98 and 2 at 2.99 Å)", "Ag": "3 As (1 at 2.88 and 2 at 2.90 Å) and 8 Pd (4 at 2.91 and 4 at 2.93 Å)", "As": "6 Pd (2 at 2.47 and 4 at 2.53 Å) and 3 Ag (1 at 2.88 and 2 at 2.90 Å)"}, "shortest_distances_of_other_pairs_Å": {"Ag–Ag": 3.48}, "lowest_mixture_of_other_formulas": [{"formula": "Pd7As3", "space_group": "R-3", "share_of_atoms": 0.682, "formation_energy_eV_per_atom": -0.376, "structure_is_by_analogy": true}, {"formula": "Ag", "share_of_atoms": 0.25}, {"formula": "PdAs2", "space_group": "Pa-3", "share_of_atoms": 0.068, "formation_energy_eV_per_atom": -0.345, "structure_is_from": "the Materials Project"}], "energy_above_that_mixture_meV_per_atom": 35}, "structure": {"cell": {"a": 3.476, "b": 10.402, "c": 7.215}, "sites": [["Pd", "8f", 0, 0.1367, 0.0435], ["Ag", "4c", 0, 0.4636, 0.25], ["As", "4c", 0, 0.7404, 0.25]], "relaxed_in": "r²SCAN", "before_relaxation": {"source": "a calculated one from the Alexandria database", "space_group": "Cmcm", "cell": {"a": 3.385, "b": 10.658, "c": 7.383}, "sites": [["Pd", "8f", 0, 0.1365, 0.0436], ["Ag", "4c", 0, 0.4651, 0.25], ["As", "4c", 0, 0.7439, 0.25]]}}, "notes_on_the_results": {"notes": ["Through its 3 As, Pd shares edges with 3 Pd and 1 Ag, and corners with 9 Pd (Pd–As–Pd 87 to 136°) and 7 Ag. Through its 3 As, Ag shares edges with 2 Pd, and corners with 14 Pd and 6 Ag (Ag–As–Ag 74 to 143°).", "No lower state came from starting with parallel spins."]}, "run_times": {"relaxation_and_ground_state": ["The learned potential PET-MAD, first guess at the structure, which DFT may not use (8 atoms): 14 s on 4 vCPUs (AMD EPYC).", "r²SCAN single point, 5 runs (8 atoms): from 10 s (240 k-points, light settings) to 28 s (750 k-points) on 4 vCPUs (AMD EPYC), summing to 84 s.", "r²SCAN relaxation, 2 runs (8 atoms): 11 s (288 k-points, 6 steps) and 15 s (750 k-points, 5 steps) on 16 vCPUs (AMD EPYC).", "r²SCAN single point with band energies (8 atoms, 400 k-points, bands at 301 k-points): 15 s on 16 vCPUs (AMD EPYC).", "Together these used 17 vCPU-minutes."]}}